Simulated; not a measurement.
{"material": "amorphous Fe₈₁B₁₄Si₅", "nominal_atomic_percent": {"B": 14.0, "Fe": 81.0, "Si": 5.0}, "how_its_cells_were_made": "The learned potential PET-OMat-S 1.0 cooled 4 melts of about 100 atoms (starting temperature 2400 to 2600 K) at 67 to 72 K/ps, with its pressure corrected to DFT's, to 45% of their starting temperature, and then to 300 K in a few ps. VASP, in r²SCAN at one k-point, with collinear spin from a ferromagnetic start, then relaxed each glass's atoms and volume at 0 K. So fast a quench leaves more disorder than a real glass has, and the composition may really crystallise or unmix.", "cell": "Number 1 of 4. One cell's values scatter about the glass's.", "atoms_in_the_cell": {"B": 14, "Fe": 81, "Si": 5}, "structure": {"method": "A learned potential's quench, relaxed in r²SCAN by VASP.", "cubic_cell_side_angstrom": 10.332, "positions_angstrom": {"B": [[4.23, 8.92, 6.39], [6.97, 7.04, 5.28], [1.57, 2.28, 0.6], [3.5, 5.37, 1.83], [1.93, 6.39, 7.85], [7.35, 3.13, 6.12], [0.14, 5.34, 10.13], [9.37, 7.3, 7.89], [7.95, 8.03, 4.22], [2.1, 3.68, 5.69], [5.69, 6.0, 4.55], [5.77, 8.06, 1.23], [5.38, 7.44, 8.61], [7.82, 5.66, 1.41]], "Fe": [[7.23, 3.48, 4.08], [0.69, 8.02, 6.97], [8.95, 1.71, 8.97], [4.07, 5.83, 8.21], [5.09, 1.82, 0.64], [3.15, 3.04, 9.62], [3.5, 8.96, 4.51], [4.2, 0.97, 8.69], [7.58, 1.71, 2.07], [2.28, 4.33, 7.73], [4.33, 6.86, 0.16], [3.43, 0.64, 3.04], [0.61, 3.37, 4.24], [7.84, 10.12, 7.47], [5.98, 7.91, 3.5], [1.31, 1.59, 2.64], [0.53, 3.42, 9.48], [10.2, 8.44, 0.92], [5.36, 3.03, 5.55], [7.85, 7.85, 1.76], [0.08, 0.23, 7.15], [0.4, 3.07, 6.98], [7.36, 7.34, 7.51], [9.3, 9.04, 8.92], [4.54, 0.66, 5.7], [9.13, 6.94, 5.73], [8.86, 1.83, 6.38], [1.64, 1.54, 8.54], [0.74, 7.21, 9.36], [9.77, 2.2, 1.21], [5.4, 2.09, 3.13], [5.18, 7.14, 6.43], [6.38, 1.77, 7.47], [3.92, 6.65, 3.68], [0.55, 0.41, 0.25], [6.68, 5.11, 6.21], [7.77, 5.93, 3.58], [2.63, 10.08, 6.88], [2.84, 7.27, 6.11], [5.1, 3.72, 8.06], [7.75, 9.86, 3.29], [2.31, 5.49, 10.05], [7.02, 1.18, 4.97], [1.51, 1.45, 5.5], [6.72, 3.93, 1.63], [1.13, 9.54, 4.86], [5.5, 9.4, 7.83], [1.7, 9.33, 2.49], [9.08, 4.39, 5.54], [8.46, 10.18, 0.54], [3.94, 4.92, 5.77], [4.83, 4.41, 3.32], [8.65, 6.61, 9.76], [4.73, 4.44, 0.33], [6.66, 0.58, 9.53], [2.34, 4.92, 3.71], [6.46, 5.57, 9.21], [10.1, 5.39, 8.01], [4.0, 8.61, 2.09], [0.0, 5.71, 3.73], [9.27, 1.72, 3.96], [8.72, 4.2, 0.11], [3.21, 3.08, 1.84], [6.1, 10.03, 1.5], [5.81, 6.15, 1.93], [3.26, 2.66, 4.31], [9.83, 8.04, 3.35], [2.95, 0.63, 0.58], [9.75, 6.19, 1.53], [9.06, 9.59, 5.33], [8.12, 3.87, 7.95], [4.68, 9.27, 10.07], [1.86, 6.75, 1.85], [1.0, 4.23, 1.53], [2.34, 8.5, 0.34], [3.36, 2.42, 6.88], [6.92, 8.31, 9.82], [1.09, 5.5, 5.92], [9.03, 3.97, 2.66], [6.5, 9.14, 5.61], [3.26, 8.09, 8.31]], "Si": [[1.41, 9.5, 8.81], [9.91, 10.3, 2.52], [1.61, 7.35, 4.16], [5.45, 10.14, 3.71], [6.77, 3.0, 9.74]]}}, "density": {"method": "The volume that VASP's r²SCAN gave after the learned potential's quench.", "known_error": "Against 31 measured amorphous metals it was 3% high on average, and its root-mean-square error in a change was 9%.", "g_per_cm3": 7.25}}